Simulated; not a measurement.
{"formula": "PtS2", "space_group": "R-3m", "property": "point defect", "of": {"defect": "F on S's site"}, "method": {"name": "DD-RSH-CAM supercell at one k-point, with the atoms held where r²SCAN+rVV10 left them after a search in PBEsol, and corrected for its size", "program": "VASP 6.6.1, with our DFT code for the band gap and the permittivities, and pydefect 0.10.1 for the correction", "known_error": "Seventeen donors' levels were 0.19 eV from measured ones on average, but the six deeper than 0.1 eV were 0.4 off and the worst 1.7."}, "notes": ["Charges from +1 to −3 were calculated, in a supercell of 48 atoms whose images lie 9.8 Å apart. There, at one mean-value k-point, away from Γ, VASP relaxed 19 defect structures with PBEsol, and then, with r²SCAN+rVV10, the best at each charge that the defect held. A relaxation stops, often at its first step in the second functional, once it is predicted to gain under 4 meV more in the first or 8 meV in the second, and that gain is counted. One that runs out of steps may have up to 50 meV left. The size correction (after Kumagai and Oba) uses a static permittivity of 6.2 to 15.1 by axis.", "Only the nearest neighbours are listed, so longer bonds may be left out.", "The remaining notes are on the crystal's structure and ground state.", "The gap in r²SCAN+rVV10 is typically 20 to 30% too narrow, by our tests."], "caution": "Some of these results are doubtful; see the notes after them.", "values": {"host_band_gap_eV": 1.72, "stable_charges": [1, 0, -1, -2], "transition_levels": [{"charges": "+1/0", "above_valence_band_eV": 0.91, "below_conduction_band_eV": 0.81}, {"charges": "0/-1", "above_valence_band_eV": 1.59, "below_conduction_band_eV": 0.13}, {"charges": "-1/-2", "above_valence_band_eV": 1.64, "below_conduction_band_eV": 0.08}]}, "structure": {"cell": {"a": 3.529, "c": 16.569}, "sites": [["Pt", "3a", 0, 0, 0], ["S", "6c", 0, 0, 0.2583]], "relaxed_in": "r²SCAN+rVV10", "starting_structure": "a calculated one from the Open Quantum Materials Database"}, "ground_state": {"method": "r²SCAN+rVV10", "program": "our DFT code", "energy_above_hull_meV_per_atom": 9, "magnetic_order": "none"}, "notes_on_the_results": {"notes": ["VASP then ran DD-RSH-CAM on five of the defect's structures and on the perfect cell, with the atoms held. Those are the states that were stable in r²SCAN or might become so, and the hybrid hasn't tested any other charge. The valence-band top is the perfect cell's highest level, moved by r²SCAN's step from its k-point to the true top, and the gap of 1.7 eV is DD-RSH-CAM's by our DFT code. These values leave out spin–orbit coupling, which widens the ground state's gap by 0.02 eV. DD-RSH-CAM's share of exact exchange falls from 100% at short range to 9% at long range, which is the inverse of the crystal's electronic permittivity, and is half way between at 0.4 Å. Where a band edge is made of d levels whose shell isn't full, DD-RSH-CAM's gap can be far too wide: by 1 to 3 eV in the monoxides from MnO to NiO (Liu et al., 2020, J. Phys.: Condens. Matter 32, 015502). In our tests it is 0.7 eV too wide in TiO₂, whose shell is empty, and in LiCoO₂, whose cobalt has no moment, it is 6.5 eV where HSE06 gives 4.2.", "As the Fermi level rises through the gap, the defect's charge goes from +1 to 0, then −1, then −2. (+1/0) lies 0.91 eV above the valence-band top and 0.81 eV below the conduction-band bottom. (0/−1) lies 1.59 eV above the valence-band top and 0.13 eV below the conduction-band bottom. (−1/−2) lies 1.64 eV above the valence-band top and 0.08 eV below the conduction-band bottom.", "Counting from the valence-band top, the study from r²SCAN+rVV10's energies, in HSE06's gap of 1.8 eV, has (+1/0) at 1.00 eV; (0/−1) at 1.46 eV. That puts (+1/0) 0.76 eV and (0/−1) 0.30 eV below HSE06's conduction-band bottom.", "At a charge of +1, it has 3 Pt at 2.28 Å, where S had 3 Pt at 2.39 Å. At a charge of 0, with one unpaired electron and 79% of the atoms' spin on one Pt and one S, it has 3 Pt at 2.21 to 2.59 Å, where S had 3 Pt at 2.39 Å, and lies 0.3 Å off the site. At a charge of −1, it has 3 Pt at 2.11 to 2.53 Å, where S had 3 Pt at 2.39 Å, and lies 0.3 Å off the site. At a charge of −2, with one unpaired electron and 82% of the atoms' spin on two Pt and two S, it has 1 Pt at 2.05 Å, where S had 3 Pt at 2.39 Å (of which 2 Pt are now 2.82 to 2.86 Å away), and lies 0.6 Å off the site.", "At a charge of −2, DD-RSH-CAM leaves a force of 0.7 eV/Å, net of any in the perfect cell, on an atom, so that state might gain up to some tenths of an eV by relaxing.", "That near the conduction-band bottom, and at so high a charge, (−1/−2) may not lie in the gap at all, given the error of the correction for the cell's size.", "In r²SCAN another spin lay about as low at a charge of −1. The hybrid wasn't run with that spin, so such a charge may be more stable than it seems here.", "The charge −1 is stable by only 0.02 eV, which is within this method's error, so it may not be stable at all.", "The remaining notes are on the crystal's structure and ground state.", "The crystal lies 9 meV per atom above another structure of this formula, a measured one (COD 1541044) in space group P-3m1."]}, "run_times": {"this_property": ["Our DFT code, r²SCAN DFPT permittivity and Born charges with their ground state (3 atoms, 392 k-points, further k-points of its own for the field's response): 21 s on 4 vCPUs (AMD EPYC).", "Our DFT code, RPA@r²SCAN dielectric matrix at one q-point with its ground state (3 atoms, 16 k-points, 535 empty bands, 150 eV screening cutoff): 6 s on 4 vCPUs (Intel Xeon).", "Our DFT code, DD-RSH-CAM single point (3 atoms, 256 k-points): 19 s on 16 vCPUs (Intel Xeon).", "Our DFT code, DD-RSH-CAM's screened stand-in single point with band energies, 2 runs (3 atoms, 256 k-points): 17 s (bands at 1 k-point) and 26 s (bands at 4 k-points) on 16 vCPUs (AMD EPYC).", "Our DFT code, r²SCAN single point, 2 runs (3 atoms): 4 s (196 k-points) and 9 s (784 k-points) on 4 vCPUs.", "Our DFT code, r²SCAN single point with band energies, 2 runs (3 atoms, 196 k-points): 4 s (bands at 31 k-points) and 5 s (bands at 100 k-points) on 4 vCPUs (Intel Xeon).", "Our DFT code, HSE06 single point with band energies, 2 runs (3 atoms, 256 k-points): 11 s (bands at 1 k-point) and 16 s (bands at 4 k-points) on 16 vCPUs.", "Our DFT code, r²SCAN single point with band energies (3 atoms, 320 k-points, bands at 4 k-points): 4 s on 4 vCPUs (AMD EPYC).", "Our DFT code, r²SCAN DFPT Γ-point phonons, permittivity and Born charges with their ground state (3 atoms, 392 k-points, further k-points of its own for the field's response): 26 s on 4 vCPUs (Intel Xeon).", "pydefect, finite-size charge corrections, 28 runs: 2 to 3 s each on 4 vCPUs (AMD EPYC), summing to 58 s.", "Its runs, timed or not, include those on the perfect crystal, and the semilocal search for the defect's structures."]}}